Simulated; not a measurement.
{"material": "amorphous SiO₂/largely crystalline HfO₂ with an oxide layer of 75% Nb and 25% Ca", "family": "dipole layers between amorphous silica and largely crystalline hafnia", "design": {"dopant": "Ca", "codopant": "Nb", "share": 75}, "added_cations_1e14_per_cm2": {"Ca": 1.81, "Nb": 5.44}, "method": "Learned potentials made this structure. NEP89 quenched the two films, and PET-MAD relaxed them, and then, with every mass set to 25 u, melted the middle of the stack at 5000 K, held it at 3200 K for 4.5 ps, cooled it to 1400 K in 9 ps and then to 100 K, and relaxed it. r²SCAN at 500 eV (PAW, Γ point, dipole correction) then relaxed it for up to 12 steps, towards 0.12 eV/Å. Atoms tagged 0 stayed where the potentials put them, and those tagged 2 moved as one body. The undoped stacks' and crystalline oxides' values were calculated beforehand in the DFT code, with the same PAW files. A threshold shift is the vacuum step of a blank, which is the same stack with a layer of HfO₂, less this stack's.", "check_against_measurements": "This method missed its check: for six elements, differences between mean shifts were 0.32 V off, where 0.25 was allowed and predicting no change gives 0.44. That supports a large change's direction, and not its size. The other quantities are unchecked. No measured shift was compared for Ca. No measured shift was compared for Nb.", "limits": "There is no silicon channel, gate metal or fixed charge, and the layer was put at the interface by hand. The potentials have no explicit long-range electrostatics. PET-MAD's energies favour large dipoles more than r²SCAN's do, so it probably exaggerates differences between layers. The slab's free faces can set its gap. The melt's height is fixed by an assumed volume for each oxide, which the added thickness mostly repeats.", "note": "This is one small glass. Its step scatters from glass to glass by 0.6 to 1.2 V, depending on the layer, so only the mean of many is a prediction. A state's shares are as the DFT code divides it among the atoms, and another division would give other shares.", "zero_of_the_shifts": "The blank only adds HfO₂ to HfO₂, which should shift nothing, yet its vacuum step lies 0.26 ± 0.05 V from that of the stack with no layer, for an unknown cause. So the zero of these shifts is unsure by about that much, and those from the blank were mostly more negative than the measured ones.", "threshold_shift_of_all_cells_V": {"mean": -0.289, "standard_error": 0.073, "cells": 126, "mean_from_the_stack_with_no_layer": -0.029}, "r2SCAN": {"vacuum_step_hafnia_less_silica_eV": -1.312, "slab_gap_eV": 3.441, "highest_filled_state_shares": {"O": 0.95, "Si": 0.0, "Hf": 0.05, "Nb": 0.0, "Ca": 0.0}, "lowest_empty_state_shares": {"O": 0.33, "Si": 0.0, "Hf": 0.02, "Nb": 0.64, "Ca": 0.0}, "threshold_shift_V": 0.538, "largest_force_left_eV_per_angstrom": 0.103, "dopants": {"Ca": {"effective_coordination_number": 5.34, "oxygen_bond_angstrom": 2.297, "share_of_its_oxygens_on_Si": 0.0, "share_of_its_oxygens_on_Hf": 0.82}, "Nb": {"effective_coordination_number": 4.48, "oxygen_bond_angstrom": 1.923, "share_of_its_oxygens_on_Si": 0.12, "share_of_its_oxygens_on_Hf": 0.58}}, "Si_O_Si_bridges": 46, "oxygens_on_one_Si": 4, "O_O_bonds": 0}, "structure_from_the_learned_potentials": {"cell_angstrom": [10.5, 10.5, 30.0], "elements": "O O O O O O Si O O O O Si O Si O O O O O O Si Si O O O Si O O Si Si O O Si O O O Si Si O O O Si O Si O Si O O O O O Si Si Si O O Si Si O Si O Si O Si O O O Si O O O Si O O O Hf O O O Hf Hf Hf O O O Hf Hf O O O O O O O O O O O Hf O O Hf O Hf O Hf O O Hf Hf O O Hf O O Hf Hf Hf O O O O O Hf Hf Hf O O O O O O Hf O O O Hf Hf O O Hf Hf O O Nb O O O O O O O Nb O Nb O O Nb Nb Ca Nb Ca O O O O O O O", "tags": "1000110101101101010001000110101111010011010010111001100011011011001000101211222212112122121222211111122121122121211221122221211112122112111222121111111111111111111111111", "positions_angstrom": [[8.318, 7.455, 13.244], [0.661, 9.747, 8.405], [6.392, 0.08, 6.14], [7.056, 6.276, 8.03], [9.235, 1.064, 11.878], [6.589, 4.35, 9.832], [3.548, 4.322, 8.652], [10.237, 9.21, 12.67], [1.014, 5.761, 5.782], [2.534, 8.345, 9.772], [3.093, 6.882, 14.652], [2.032, 4.522, 6.081], [5.764, 7.364, 13.139], [6.377, 9.273, 10.204], [0.21, 8.219, 6.287], [8.545, 2.013, 9.641], [8.786, 9.761, 7.13], [3.557, 5.366, 9.813], [6.623, 9.384, 8.554], [3.448, 2.837, 9.299], [7.683, 5.137, 8.961], [3.495, 8.194, 11.096], [4.848, 4.446, 7.682], [6.923, 8.059, 6.205], [3.56, 4.6, 5.429], [10.317, 6.168, 9.797], [4.92, 4.244, 11.861], [0.083, 6.417, 8.193], [1.783, 9.78, 9.544], [8.781, 2.547, 8.154], [7.119, 7.989, 10.915], [0.937, 2.365, 11.06], [0.85, 8.067, 12.208], [2.382, 8.603, 12.245], [0.452, 0.403, 6.027], [0.86, 1.195, 13.362], [10.4, 6.648, 6.583], [6.131, 1.59, 6.707], [0.451, 4.784, 10.358], [7.45, 9.726, 17.216], [1.228, 3.154, 5.632], [0.935, 3.885, 11.61], [7.602, 1.926, 7.267], [0.953, 1.858, 6.593], [0.337, 7.335, 10.822], [5.069, 4.354, 6.076], [8.723, 5.931, 9.93], [4.826, 9.059, 10.725], [1.417, 1.53, 16.09], [2.431, 1.623, 7.202], [10.278, 2.245, 7.647], [0.365, 1.013, 11.802], [7.926, 1.467, 11.029], [3.51, 1.493, 8.395], [5.62, 2.829, 5.756], [5.017, 1.381, 7.861], [7.105, 7.071, 12.28], [6.484, 4.161, 11.444], [8.871, 6.285, 6.097], [3.676, 5.173, 11.409], [1.0, 10.365, 10.838], [7.275, 6.494, 6.438], [7.196, 5.453, 12.095], [9.634, 8.166, 13.804], [2.263, 4.556, 7.693], [8.531, 4.134, 8.022], [6.944, 0.189, 10.805], [10.399, 9.663, 6.959], [6.222, 5.468, 5.683], [3.064, 0.186, 9.204], [9.378, 8.775, 15.243], [7.186, 9.444, 7.019], [0.536, 4.048, 20.601], [4.076, 10.246, 24.559], [3.864, 1.56, 20.858], [2.333, 8.133, 20.448], [9.312, 2.599, 22.557], [7.572, 7.806, 24.513], [7.578, 10.248, 24.561], [5.823, 3.847, 24.141], [4.043, 5.969, 18.729], [7.575, 1.188, 23.036], [2.436, 1.775, 18.687], [7.824, 1.458, 20.745], [4.074, 2.553, 24.508], [9.171, 8.047, 17.065], [4.078, 6.433, 23.035], [9.325, 0.069, 22.747], [2.552, 9.48, 18.929], [4.073, 4.996, 24.567], [9.425, 6.734, 18.907], [2.318, 2.593, 22.556], [0.578, 4.993, 24.571], [9.32, 7.847, 22.556], [5.827, 0.07, 22.744], [5.693, 7.504, 18.929], [7.409, 7.157, 17.255], [4.112, 9.285, 20.825], [2.231, 2.783, 20.482], [7.47, 6.713, 20.767], [0.616, 6.669, 20.882], [5.828, 9.098, 24.133], [5.821, 2.596, 22.553], [2.178, 7.302, 16.391], [7.573, 4.998, 24.571], [9.42, 2.709, 20.52], [3.211, 4.992, 16.944], [0.568, 2.551, 24.512], [9.322, 3.848, 24.146], [6.003, 8.482, 20.634], [5.827, 5.317, 22.751], [2.654, 4.328, 19.195], [7.575, 6.436, 23.041], [5.815, 8.554, 15.463], [4.474, 10.257, 17.21], [2.329, 9.095, 24.134], [0.579, 6.43, 23.039], [9.496, 8.126, 20.465], [3.685, 0.35, 14.339], [2.334, 7.842, 22.549], [7.568, 2.554, 24.514], [4.082, 7.804, 24.507], [9.327, 5.321, 22.759], [0.576, 5.443, 19.143], [4.075, 1.184, 23.034], [7.876, 0.331, 18.987], [0.614, 9.212, 20.663], [7.836, 9.328, 20.551], [0.623, 1.514, 20.863], [0.584, 7.801, 24.505], [1.641, 3.862, 15.308], [2.327, 5.315, 22.749], [9.326, 9.099, 24.139], [2.067, 6.872, 18.675], [8.672, 4.182, 19.329], [0.576, 10.242, 24.564], [7.402, 5.82, 18.829], [3.976, 0.251, 19.334], [3.894, 6.608, 20.709], [2.323, 0.067, 22.745], [0.574, 1.183, 23.038], [2.324, 3.846, 24.141], [9.518, 1.664, 18.725], [5.828, 7.845, 22.549], [2.335, 3.345, 17.129], [3.867, 6.738, 11.696], [0.269, 6.87, 16.706], [7.325, 2.036, 17.627], [0.438, 7.148, 13.535], [5.911, 10.149, 19.228], [0.09, 3.78, 13.02], [3.829, 2.323, 16.547], [3.044, 0.39, 15.916], [4.217, 7.312, 17.019], [5.835, 8.792, 17.275], [2.377, 4.489, 12.055], [9.467, 9.365, 18.6], [8.851, 3.13, 17.385], [4.944, 6.923, 14.79], [5.718, 3.63, 16.64], [0.464, 2.663, 14.554], [0.743, 0.203, 18.829], [7.863, 4.612, 17.008], [2.05, 9.239, 16.159], [9.389, 2.634, 15.586], [5.579, 5.318, 15.183], [7.127, 2.702, 11.771], [5.663, 4.809, 18.631], [0.383, 3.86, 17.743]]}, "structure_after_r2SCAN": {"cell_angstrom": [10.5, 10.5, 30.0], "elements": "O O O O O O Si O O O O Si O Si O O O O O O Si Si O O O Si O O Si Si O O Si O O O Si Si O O O Si O Si O Si O O O O O Si Si Si O O Si Si O Si O Si O Si O O O Si O O O Si O O O Hf O O O Hf Hf Hf O O O Hf Hf O O O O O O O O O O O Hf O O Hf O Hf O Hf O O Hf Hf O O Hf O O Hf Hf Hf O O O O O Hf Hf Hf O O O O O O Hf O O O Hf Hf O O Hf Hf O O Nb O O O O O O O Nb O Nb O O Nb Nb Ca Nb Ca O O O O O O O", "tags": "1000110101101101010001000110101111010011010010111001100011011011001000101211222212112122121222211111122121122121211221122221211112122112111222121111111111111111111111111", "positions_angstrom": [[8.366, 7.498, 13.27], [0.661, 9.747, 8.405], [6.392, 0.08, 6.14], [7.056, 6.276, 8.03], [9.286, 1.105, 11.901], [6.6, 4.363, 9.851], [3.548, 4.322, 8.652], [10.289, 9.23, 12.688], [1.014, 5.761, 5.782], [2.553, 8.358, 9.756], [3.296, 6.98, 14.707], [2.032, 4.522, 6.081], [5.833, 7.378, 13.176], [6.412, 9.297, 10.208], [0.21, 8.219, 6.287], [8.575, 2.033, 9.652], [8.786, 9.761, 7.13], [3.591, 5.369, 9.81], [6.623, 9.384, 8.554], [3.448, 2.837, 9.299], [7.683, 5.137, 8.961], [3.534, 8.23, 11.07], [4.848, 4.446, 7.682], [6.923, 8.059, 6.205], [3.56, 4.6, 5.429], [10.32, 6.191, 9.796], [4.98, 4.292, 11.888], [0.083, 6.417, 8.193], [1.783, 9.79, 9.544], [8.781, 2.547, 8.154], [7.144, 8.009, 10.929], [0.975, 2.42, 11.081], [0.876, 8.088, 12.17], [2.411, 8.617, 12.214], [0.452, 0.403, 6.027], [0.947, 1.228, 13.376], [10.4, 6.648, 6.583], [6.131, 1.59, 6.707], [0.483, 4.844, 10.407], [7.741, 9.852, 17.29], [1.228, 3.154, 5.632], [0.999, 3.939, 11.638], [7.602, 1.926, 7.267], [0.953, 1.858, 6.593], [0.328, 7.406, 10.772], [5.069, 4.354, 6.076], [8.732, 5.93, 9.925], [4.856, 9.114, 10.714], [1.661, 1.638, 16.16], [2.431, 1.623, 7.202], [10.278, 2.245, 7.647], [0.417, 1.063, 11.819], [7.974, 1.489, 11.046], [3.51, 1.493, 8.395], [5.62, 2.829, 5.756], [5.017, 1.381, 7.861], [7.162, 7.098, 12.298], [6.54, 4.189, 11.466], [8.871, 6.285, 6.097], [3.747, 5.218, 11.408], [1.025, 10.405, 10.844], [7.275, 6.494, 6.438], [7.272, 5.476, 12.114], [9.718, 8.155, 13.805], [2.263, 4.556, 7.693], [8.531, 4.134, 8.022], [7.008, 0.202, 10.806], [10.399, 9.663, 6.959], [6.222, 5.468, 5.683], [3.064, 0.186, 9.204], [9.569, 8.716, 15.279], [7.186, 9.444, 7.019], [0.802, 4.224, 20.602], [4.382, 10.435, 24.629], [4.158, 1.762, 20.92], [2.639, 8.349, 20.532], [9.619, 2.788, 22.627], [7.879, 7.995, 24.583], [7.884, 10.437, 24.631], [6.13, 4.036, 24.211], [4.325, 6.14, 18.822], [7.881, 1.377, 23.106], [2.696, 1.98, 18.742], [8.133, 1.599, 20.834], [4.38, 2.742, 24.578], [9.452, 8.148, 17.158], [4.385, 6.622, 23.105], [9.632, 0.258, 22.817], [2.849, 9.701, 19.018], [4.379, 5.185, 24.637], [9.701, 6.846, 19.001], [2.625, 2.782, 22.626], [0.885, 5.182, 24.641], [9.627, 8.036, 22.626], [6.134, 0.259, 22.814], [5.943, 7.694, 18.975], [7.697, 7.277, 17.348], [4.404, 9.5, 20.912], [2.522, 2.978, 20.548], [7.738, 6.868, 20.829], [0.934, 6.837, 20.939], [6.134, 9.287, 24.203], [6.128, 2.785, 22.623], [2.445, 7.361, 16.475], [7.88, 5.187, 24.641], [9.712, 2.875, 20.593], [3.175, 5.269, 17.037], [0.875, 2.74, 24.582], [9.629, 4.037, 24.216], [6.266, 8.651, 20.694], [6.133, 5.506, 22.821], [2.989, 4.558, 19.346], [7.882, 6.625, 23.111], [6.118, 8.626, 15.496], [4.777, 10.399, 17.265], [2.635, 9.284, 24.204], [0.886, 6.619, 23.109], [9.786, 8.273, 20.531], [3.872, 0.454, 14.428], [2.641, 8.031, 22.619], [7.874, 2.744, 24.584], [4.389, 7.993, 24.577], [9.633, 5.51, 22.829], [0.939, 5.655, 19.18], [4.381, 1.373, 23.104], [8.168, 0.469, 19.084], [0.896, 9.378, 20.749], [8.124, 9.463, 20.624], [0.927, 1.697, 20.949], [0.89, 7.99, 24.576], [1.901, 3.913, 15.283], [2.633, 5.504, 22.819], [9.632, 9.288, 24.209], [2.4, 7.12, 18.78], [8.845, 4.279, 19.42], [0.883, 10.431, 24.634], [7.678, 5.938, 18.922], [4.285, 0.45, 19.414], [4.244, 6.826, 20.789], [2.63, 0.256, 22.815], [0.881, 1.372, 23.108], [2.631, 4.036, 24.211], [9.807, 1.812, 18.813], [6.134, 8.034, 22.619], [2.548, 3.49, 17.118], [3.964, 6.788, 11.652], [0.555, 6.931, 16.867], [7.618, 2.159, 17.712], [0.487, 7.125, 13.466], [6.208, 10.348, 19.325], [0.211, 3.824, 13.08], [4.082, 2.53, 16.617], [3.277, 0.485, 16.019], [4.522, 7.402, 17.031], [6.128, 8.926, 17.293], [2.45, 4.534, 12.055], [9.764, 9.495, 18.676], [9.142, 3.271, 17.475], [5.142, 6.99, 14.896], [6.069, 3.688, 16.685], [0.669, 2.708, 14.583], [1.022, 0.372, 18.96], [8.167, 4.746, 17.068], [2.343, 9.333, 16.277], [9.648, 2.726, 15.667], [5.763, 5.372, 15.257], [7.176, 2.725, 11.788], [5.921, 4.97, 18.632], [0.636, 3.999, 17.823]]}, "run_times": ["melt and quench of 2 cells with the learned potential PET-MAD, 64 runs (169 atoms): 3,051 to 6,367 s each on 4 vCPUs (AMD EPYC).", "r²SCAN relaxation, 128 runs (169 atoms): 98 to 828 s each on 16 vCPUs (AMD EPYC, Intel Xeon).", "HSE06 single point, 3 runs (169 atoms): 492 to 898 s each on 16 vCPUs (AMD EPYC, Intel Xeon)."]}